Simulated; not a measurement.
{"material": "amorphous SiO₂/largely crystalline HfO₂ with an oxide layer of 75% P and 25% In", "family": "dipole layers between amorphous silica and largely crystalline hafnia", "design": {"dopant": "P", "codopant": "In", "share": 25}, "added_cations_1e14_per_cm2": {"In": 1.81, "P": 5.44}, "method": "Learned potentials made this structure. NEP89 quenched the two films, and PET-MAD relaxed them, and then, with every mass set to 25 u, melted the middle of the stack at 5000 K, held it at 3200 K for 4.5 ps, cooled it to 1400 K in 9 ps and then to 100 K, and relaxed it. r²SCAN at 500 eV (PAW, Γ point, dipole correction) then relaxed it for up to 12 steps, towards 0.12 eV/Å. Atoms tagged 0 stayed where the potentials put them, and those tagged 2 moved as one body. The undoped stacks' and crystalline oxides' values were calculated beforehand in the DFT code, with the same PAW files. A threshold shift is the vacuum step of a blank, which is the same stack with a layer of HfO₂, less this stack's. In trials with P alone, no chain of bonds joined the silica to the hafnia in 3 of 16 cells. The shift of such a cell is that of two separate faces with the oxide between them, and not of a bonded gate stack.", "check_against_measurements": "This method missed its check: for six elements, differences between mean shifts were 0.32 V off, where 0.25 was allowed and predicting no change gives 0.44. That supports a large change's direction, and not its size. The other quantities are unchecked. No measured shift was compared for In. No measured shift was compared for P.", "limits": "There is no silicon channel, gate metal or fixed charge, and the layer was put at the interface by hand. The potentials have no explicit long-range electrostatics. PET-MAD's energies favour large dipoles more than r²SCAN's do, so it probably exaggerates differences between layers. The slab's free faces can set its gap. The melt's height is fixed by an assumed volume for each oxide, which the added thickness mostly repeats.", "note": "This is one small glass. Its step scatters from glass to glass by 0.6 to 1.2 V, depending on the layer, so only the mean of many is a prediction. A state's shares are as the DFT code divides it among the atoms, and another division would give other shares.", "zero_of_the_shifts": "The blank only adds HfO₂ to HfO₂, which should shift nothing, yet its vacuum step lies 0.26 ± 0.05 V from that of the stack with no layer, for an unknown cause. So the zero of these shifts is unsure by about that much, and those from the blank were mostly more negative than the measured ones.", "threshold_shift_of_all_cells_V": {"mean": -0.354, "standard_error": 0.098, "cells": 124, "mean_from_the_stack_with_no_layer": -0.081}, "r2SCAN": {"vacuum_step_hafnia_less_silica_eV": -0.193, "slab_gap_eV": 3.597, "highest_filled_state_shares": {"O": 0.95, "Si": 0.0, "Hf": 0.05, "P": 0.0, "In": 0.01}, "lowest_empty_state_shares": {"O": 0.48, "Si": 0.0, "Hf": 0.14, "P": 0.04, "In": 0.34}, "threshold_shift_V": -1.396, "largest_force_left_eV_per_angstrom": 0.534, "dopants": {"In": {"effective_coordination_number": 4.71, "oxygen_bond_angstrom": 2.116, "share_of_its_oxygens_on_Si": 0.0, "share_of_its_oxygens_on_Hf": 0.6}, "P": {"effective_coordination_number": 3.93, "oxygen_bond_angstrom": 1.539, "share_of_its_oxygens_on_Si": 0.09, "share_of_its_oxygens_on_Hf": 0.59}}, "Si_O_Si_bridges": 47, "oxygens_on_one_Si": 2, "O_O_bonds": 0}, "structure_from_the_learned_potentials": {"cell_angstrom": [10.5, 10.5, 30.0], "elements": "O Si O O Si O O O O O O O Si Si O O Si Si O O Si O O O O O O Si Si O Si Si O Si Si Si O Si O O O Si Si O O O O O Si Si O O Si Si O O O O O O Si O O O O Si O O O O Si O O O O Hf O O Hf O O O O O O O Hf O O O O O O Hf O O O O Hf O O O Hf Hf O O Hf Hf O O O O O O O O Hf O Hf O Hf Hf O Hf O Hf O Hf O Hf Hf O Hf O O Hf O Hf Hf O O Hf O Hf O O O O O P O O O O O P P O O O O In In P O O O P P O", "tags": "11101010001001110000010010011111101100010101111100010010000101001011001012222211221111222121212211221211112221111112122212222121211121212221121111111111111111111111111111", "positions_angstrom": [[2.599, 5.379, 10.243], [2.131, 8.126, 11.914], [10.081, 2.272, 11.139], [10.174, 3.996, 5.197], [6.082, 1.312, 11.798], [6.128, 1.006, 5.675], [5.734, 1.301, 10.217], [4.032, 7.667, 8.298], [0.287, 7.834, 7.513], [8.171, 8.088, 7.862], [5.366, 2.589, 12.46], [9.475, 1.37, 5.588], [5.433, 10.312, 6.569], [3.079, 4.033, 9.445], [9.784, 8.331, 9.874], [7.666, 1.564, 11.996], [9.619, 8.668, 8.262], [2.504, 10.096, 6.831], [2.319, 4.42, 5.575], [2.261, 8.677, 6.028], [0.765, 8.012, 5.968], [6.969, 6.926, 9.971], [1.303, 0.606, 6.458], [10.314, 9.224, 5.357], [9.477, 10.44, 11.138], [5.412, 8.695, 6.251], [7.575, 3.194, 5.499], [2.288, 5.206, 11.862], [4.832, 9.103, 11.839], [4.452, 3.524, 10.123], [6.568, 6.521, 11.476], [8.813, 1.342, 10.884], [10.161, 4.395, 9.809], [4.936, 7.294, 6.994], [4.821, 3.878, 11.663], [0.566, 3.431, 10.701], [6.409, 2.52, 7.801], [6.594, 1.3, 8.862], [6.242, 6.45, 7.441], [1.859, 2.972, 9.789], [8.523, 5.543, 8.421], [9.798, 8.938, 11.388], [10.264, 0.127, 6.242], [8.134, 1.368, 9.408], [0.969, 4.282, 12.011], [3.374, 8.948, 12.549], [5.856, 5.105, 11.585], [5.703, 7.748, 12.076], [9.132, 2.937, 5.905], [0.816, 5.0, 5.829], [6.099, 10.469, 8.052], [2.293, 8.068, 10.304], [6.217, 2.586, 6.176], [9.75, 4.507, 8.294], [2.109, 6.642, 12.534], [9.269, 3.171, 7.509], [0.504, 5.069, 7.427], [4.152, 6.164, 6.118], [0.719, 6.55, 5.265], [4.546, 9.307, 10.249], [3.755, 4.588, 6.348], [3.49, 4.313, 12.405], [2.544, 9.824, 8.423], [3.454, 4.271, 7.912], [0.689, 8.787, 12.178], [7.463, 6.754, 8.434], [3.464, 5.075, 14.667], [5.6, 10.399, 12.421], [3.888, 0.28, 6.428], [4.923, 3.544, 5.849], [3.361, 8.73, 9.303], [9.679, 10.195, 7.705], [1.686, 4.169, 20.441], [2.832, 2.42, 22.783], [0.106, 2.412, 22.978], [4.236, 7.661, 23.273], [2.864, 0.663, 24.734], [8.116, 0.663, 24.735], [0.234, 6.974, 15.722], [9.266, 7.844, 21.102], [0.1, 5.908, 22.982], [8.11, 4.162, 24.749], [1.396, 6.827, 20.529], [4.408, 5.685, 19.203], [0.005, 0.504, 17.89], [2.195, 7.922, 15.787], [9.483, 4.158, 23.274], [2.86, 4.16, 24.744], [0.425, 0.657, 24.793], [9.5, 5.967, 19.316], [2.823, 5.906, 22.786], [4.482, 3.99, 16.748], [8.073, 5.906, 22.788], [7.952, 5.981, 20.666], [8.082, 2.422, 22.788], [0.106, 9.406, 22.974], [9.246, 4.14, 21.186], [4.991, 0.923, 17.197], [1.573, 2.411, 24.366], [8.112, 7.659, 24.739], [4.116, 7.519, 21.056], [5.671, 7.666, 24.803], [7.29, 6.142, 16.589], [2.93, 2.488, 20.694], [1.209, 1.604, 19.83], [6.831, 4.349, 20.309], [4.236, 4.162, 23.273], [6.824, 2.414, 24.37], [5.352, 9.411, 22.981], [7.111, 4.219, 17.082], [9.112, 0.637, 21.084], [6.691, 2.253, 18.847], [9.205, 2.72, 19.052], [4.099, 4.08, 21.249], [9.758, 3.073, 15.931], [0.421, 7.66, 24.798], [5.627, 4.132, 18.668], [5.676, 0.662, 24.796], [9.488, 7.657, 23.27], [5.669, 4.162, 24.802], [0.102, 7.777, 19.583], [4.242, 0.664, 23.269], [2.86, 7.659, 24.741], [6.82, 5.911, 24.373], [5.357, 2.415, 22.98], [10.468, 4.205, 19.502], [5.349, 5.914, 22.987], [7.751, 9.548, 20.678], [2.83, 9.41, 22.785], [3.045, 5.792, 20.74], [5.245, 7.62, 19.41], [6.656, 0.751, 20.82], [1.572, 9.407, 24.366], [4.078, 2.743, 18.989], [8.082, 9.41, 22.786], [7.965, 2.332, 20.65], [0.418, 4.158, 24.8], [9.493, 0.658, 23.268], [6.822, 9.411, 24.368], [6.088, 9.442, 19.169], [4.002, 0.82, 20.869], [1.568, 5.906, 24.37], [6.782, 7.621, 20.822], [5.248, 0.791, 19.172], [1.099, 9.572, 19.614], [0.815, 3.991, 17.698], [7.902, 6.233, 12.428], [8.626, 8.514, 12.503], [7.565, 7.359, 14.654], [2.608, 7.426, 17.169], [9.926, 8.972, 16.452], [3.067, 5.932, 17.006], [8.949, 9.222, 18.763], [9.898, 6.916, 13.878], [5.331, 6.206, 15.986], [1.256, 0.392, 18.894], [9.366, 9.959, 17.441], [1.756, 2.694, 15.812], [6.767, 6.493, 18.467], [8.273, 0.373, 16.921], [3.629, 8.142, 18.015], [3.403, 2.087, 16.886], [8.24, 2.447, 17.228], [0.642, 3.685, 16.191], [9.214, 6.326, 16.68], [2.494, 0.461, 18.039], [1.19, 7.22, 17.811], [8.474, 7.263, 13.454], [4.103, 5.28, 15.946], [0.776, 5.037, 15.463]]}, "structure_after_r2SCAN": {"cell_angstrom": [10.5, 10.5, 30.0], "elements": "O Si O O Si O O O O O O O Si Si O O Si Si O O Si O O O O O O Si Si O Si Si O Si Si Si O Si O O O Si Si O O O O O Si Si O O Si Si O O O O O O Si O O O O Si O O O O Si O O O O Hf O O Hf O O O O O O O Hf O O O O O O Hf O O O O Hf O O O Hf Hf O O Hf Hf O O O O O O O O Hf O Hf O Hf Hf O Hf O Hf O Hf O Hf Hf O Hf O O Hf O Hf Hf O O Hf O Hf O O O O O P O O O O O P P O O O O In In P O O O P P O", "tags": "11101010001001110000010010011111101100010101111100010010000101001011001012222211221111222121212211221211112221111112122212222121211121212221121111111111111111111111111111", "positions_angstrom": [[2.651, 5.363, 10.292], [2.168, 8.109, 11.886], [9.928, 2.448, 11.172], [10.174, 3.996, 5.197], [6.109, 1.29, 11.805], [6.128, 1.006, 5.675], [5.751, 1.311, 10.225], [4.032, 7.667, 8.298], [0.287, 7.834, 7.513], [8.171, 8.088, 7.862], [5.494, 2.626, 12.456], [9.475, 1.37, 5.588], [5.433, 10.312, 6.569], [3.071, 4.016, 9.457], [9.8, 8.349, 9.861], [7.708, 1.327, 12.009], [9.619, 8.668, 8.262], [2.504, 10.096, 6.831], [2.319, 4.42, 5.575], [2.261, 8.677, 6.028], [0.765, 8.012, 5.968], [6.955, 6.949, 9.959], [1.303, 0.606, 6.458], [10.314, 9.224, 5.357], [9.766, 10.547, 11.023], [5.412, 8.695, 6.251], [7.575, 3.194, 5.499], [2.325, 5.183, 11.904], [4.819, 9.122, 11.834], [4.41, 3.48, 10.18], [6.553, 6.549, 11.471], [8.847, 1.327, 10.87], [10.203, 4.49, 9.8], [4.936, 7.294, 6.994], [4.832, 3.89, 11.704], [0.533, 3.492, 10.722], [6.409, 2.52, 7.801], [6.594, 1.3, 8.862], [6.242, 6.45, 7.441], [1.812, 2.994, 9.8], [8.523, 5.543, 8.421], [9.895, 9.022, 11.333], [10.264, 0.127, 6.242], [8.135, 1.338, 9.408], [0.976, 4.31, 12.034], [3.368, 8.959, 12.532], [5.837, 5.131, 11.53], [5.703, 7.786, 12.058], [9.132, 2.937, 5.905], [0.816, 5.0, 5.829], [6.099, 10.469, 8.052], [2.308, 8.028, 10.282], [6.217, 2.586, 6.176], [9.75, 4.507, 8.294], [2.171, 6.642, 12.555], [9.269, 3.171, 7.509], [0.504, 5.069, 7.427], [4.152, 6.164, 6.118], [0.719, 6.55, 5.265], [4.532, 9.333, 10.244], [3.755, 4.588, 6.348], [3.486, 4.256, 12.488], [2.544, 9.824, 8.423], [3.454, 4.271, 7.912], [0.747, 8.797, 12.167], [7.463, 6.754, 8.434], [4.729, 5.559, 14.254], [5.527, 10.431, 12.442], [3.888, 0.28, 6.428], [4.923, 3.544, 5.849], [3.366, 8.731, 9.297], [9.679, 10.195, 7.705], [2.242, 4.198, 20.292], [3.419, 2.6, 22.47], [0.693, 2.592, 22.664], [4.823, 7.842, 22.96], [3.451, 0.843, 24.421], [8.703, 0.844, 24.421], [0.729, 7.291, 15.296], [9.864, 8.032, 20.753], [0.687, 6.088, 22.669], [8.697, 4.343, 24.435], [1.795, 6.595, 19.855], [4.904, 5.868, 18.875], [0.563, 0.69, 17.573], [2.73, 8.205, 15.381], [10.07, 4.339, 22.96], [3.447, 4.34, 24.43], [1.012, 0.837, 24.479], [9.893, 6.174, 18.935], [3.411, 6.086, 22.472], [5.074, 4.259, 16.462], [8.66, 6.086, 22.474], [8.439, 6.188, 20.36], [8.67, 2.602, 22.474], [0.694, 9.587, 22.661], [9.82, 4.377, 20.885], [5.615, 1.176, 16.876], [2.161, 2.591, 24.052], [8.7, 7.84, 24.425], [4.589, 7.673, 20.735], [6.259, 7.846, 24.49], [7.908, 6.397, 16.518], [3.521, 2.603, 20.392], [1.874, 1.645, 19.507], [7.369, 4.512, 20.07], [4.823, 4.343, 22.959], [7.412, 2.594, 24.057], [5.94, 9.591, 22.668], [7.722, 4.471, 16.845], [9.715, 0.804, 20.75], [7.315, 2.474, 18.548], [9.869, 3.017, 18.77], [4.695, 4.245, 20.915], [10.388, 3.364, 15.679], [1.009, 7.84, 24.484], [6.184, 4.329, 18.419], [6.263, 0.843, 24.482], [10.075, 7.838, 22.957], [6.256, 4.343, 24.488], [0.579, 7.901, 19.147], [4.829, 0.845, 22.956], [3.448, 7.839, 24.427], [7.407, 6.092, 24.06], [5.944, 2.595, 22.667], [11.1, 4.562, 19.268], [5.936, 6.094, 22.673], [8.319, 9.729, 20.383], [3.418, 9.59, 22.471], [3.574, 5.894, 20.423], [5.742, 7.814, 19.125], [7.281, 0.941, 20.474], [2.16, 9.587, 24.052], [4.648, 2.91, 18.675], [8.67, 9.59, 22.472], [8.613, 2.537, 20.328], [1.006, 4.338, 24.486], [10.08, 0.839, 22.954], [7.41, 9.591, 24.054], [6.635, 9.604, 18.828], [4.643, 0.968, 20.548], [2.156, 6.087, 24.056], [7.292, 7.864, 20.588], [5.88, 0.987, 18.842], [1.686, 9.638, 19.17], [1.417, 4.365, 17.431], [7.912, 6.318, 12.393], [8.686, 8.617, 12.39], [7.823, 7.537, 14.595], [3.116, 7.65, 16.75], [10.48, 9.298, 15.957], [3.545, 6.147, 16.5], [9.514, 9.346, 18.312], [10.038, 6.926, 13.625], [5.913, 6.599, 16.214], [1.861, 0.498, 18.508], [9.928, 10.186, 17.049], [2.403, 3.081, 15.537], [7.338, 6.64, 18.405], [8.834, 0.638, 16.61], [4.109, 8.308, 17.67], [3.998, 2.304, 16.572], [8.883, 2.709, 16.961], [1.25, 4.025, 15.932], [9.808, 6.733, 16.419], [3.049, 0.596, 17.586], [1.679, 7.452, 17.344], [8.611, 7.351, 13.334], [4.844, 5.613, 15.714], [1.334, 5.35, 15.135]]}, "run_times": ["melt and quench of 2 cells with the learned potential PET-MAD, 64 runs (170 atoms): 2,141 to 4,055 s each on 4 vCPUs (AMD EPYC, Intel Xeon).", "r²SCAN relaxation, 128 runs (170 atoms): 120 to 1,456 s each on 16 vCPUs (AMD EPYC, Intel Xeon).", "HSE06 single point, 4 runs (170 atoms): 403 to 1,291 s each on 16 vCPUs (AMD EPYC, Intel Xeon)."]}